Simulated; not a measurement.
{"formula": "CuI", "space_group": "P6_3mc", "property": "surface energy and band edges", "of": {"face": "(1 0 -1 1)", "terminations": ["half a plane of Cu, with Cu at 0.54 Å and I at 1.20 Å beneath it as cut", "half a plane of Cu, with I at 1.49 Å beneath it as cut"]}, "method": {"name": "r²SCAN+rVV10 on a slab", "program": "dft"}, "notes": ["The cut leaves half of one plane on each side, and a face that ends in a whole plane can have very different values.", "The cut breaks 9.1 Cu–I (2.58 to 2.59 Å) bonds per nm², for the two new faces together.", "The slab's two sides differ, so its energy and stress are their means, and any pair of numbers is in the order of the terminations.", "The slab is bare and stoichiometric. A learned potential (PET-OMat) chose its cut.", "The values leave out spin–orbit coupling.", "The remaining notes are on the crystal's structure and ground state.", "r²SCAN binds monovalent Cu in halides too weakly against divalent Cu and the metal, by 0.3 to 0.5 eV for each Cu atom in our tests against measurement. So it makes the real CuCl, CuBr and CuI unstable, and halides with less Cu too stable.", "r²SCAN+rVV10 puts Cu's and Ag's filled d levels too high, so such a compound's gap is typically 1 to 2 eV too narrow, and can close.", "With spin–orbit coupling a gap in r²SCAN+rVV10 is usually too narrow, so it needn't be nearer the real one than the gap without."], "caution": "Some of these results are doubtful; see the notes after them.", "structure": {"cell": {"a": 4.212, "c": 6.958}, "sites": [["Cu", "2b", "1/3", "2/3", 0], ["I", "2b", "1/3", "2/3", 0.3711]], "relaxed_in": "r²SCAN+rVV10", "starting_structure": "a calculated one from the Materials Project", "slab": {"atoms": 56, "thickness_A": 22.6, "surface_cell": {"a": 4.21, "b": 15.71, "gamma": 90.0}}}, "values": {"mean_surface_energy_J_per_m2": null, "ionisation_energy_eV": null, "electron_affinity_eV": null}, "ground_state": {"method": "r²SCAN+rVV10", "program": "dft", "energy_above_hull_meV_per_atom": 28, "magnetic_order": "none"}, "notes_on_the_results": {"notes": ["As cut, the slab has an electric field inside, from a polar cut or from charge that passes between its sides, and it wasn't relaxed. Another termination of this face needn't have one. Such a field tilts a slab's levels, and makes its energy depend on its thickness. So its figures are unreliable, and none is given as a value.", "The remaining notes are on the crystal's structure and ground state.", "Another structure of this formula, one from the Materials Project in space group P3m1, lies 14 meV per atom below the crystal."], "on_the_method": {"known_error": "None applies, since it gives no value."}}, "run_times": {"this_property": ["The learned potential PET-OMat, first guess at the structure, which DFT may not use (4 atoms): 15 s on 4 vCPUs (AMD EPYC).", "The learned potential PET-OMat, screening and relaxations of candidate slabs, 4 runs (at most 128 atoms): from 24 s (1 face) to 3.5 min (12 faces) on 16 vCPUs (AMD EPYC), summing to 6.8 min.", "r²SCAN+rVV10 relaxation in a fixed cell, 7 runs (cell with vacuum): from 14 s (16 atoms, 12 k-points, 5 steps) to 57 s (48 atoms, 6 k-points, 6 steps) on 16 vCPUs (AMD EPYC), summing to 3.7 min.", "r²SCAN+rVV10 single point, 12 runs: from 8 s (4 atoms, 108 k-points) to 1.8 min (4 atoms, 1,911 k-points) on 4 vCPUs (AMD EPYC), summing to 6.1 min.", "r²SCAN+rVV10 single point, 9 runs: from 19 s (40 atoms, 9 k-points, cell with vacuum) to 3.9 min (56 atoms, 52 k-points, cell with vacuum) on 16 vCPUs (AMD EPYC), summing to 9.9 min.", "r²SCAN+rVV10 single point with band energies, 3 runs (cell with vacuum): from 45 s (24 atoms, 15 k-points, bands at 26 k-points) to 93 s (48 atoms, 6 k-points, bands at 14 k-points) on 16 vCPUs (AMD EPYC), summing to 3.2 min.", "r²SCAN+rVV10 single point with band energies, 2 runs (4 atoms, bands at 1 k-point): 4 s (75 k-points) and 6 s (144 k-points) on 4 vCPUs (AMD EPYC).", "HSE06 single point (4 atoms, 144 k-points): 13 s on 16 vCPUs (AMD EPYC).", "HSE06 single point, 3 runs (cell with vacuum): from 28 s (16 atoms, 6 k-points) to 91 s (32 atoms, 4 k-points) on 16 vCPUs (AMD EPYC), summing to 2.8 min.", "Together these used 7.5 vCPU-hours.", "These runs were for 6 cuts of its faces together."]}}